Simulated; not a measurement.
{"fragment": "AlCl", "formula": "AlCl", "face": "Al₃Sc(111)", "about": "Part of a network of reactions for the thermal atomic layer deposition of Al3Sc on itself. The slab was cut from the crystal at rev-vdW-DF2's lattice (a = 4.094 Å), and is 7.3 Å thick, with its lowest 50% of atoms held and Al and Sc outermost. In rev-vdW-DF2 it had the lowest surface energy of 9 endings of 5 low-index faces that aren't polar, each in its smallest cell, at chemical potentials midway between those of the film's equilibria with its two neighbouring solids. In rev-vdW-DF2's tests of this slab with Cl, CO and an adatom, a finer k-mesh than the energies' moved an energy of adsorption by up to 0.03 eV (2.3%), a wider cell (where the site was the same) by 0.04 eV (2.8%), and more held layers by 0.11 eV (7.6%), where the percentages are of those energies' mean size.", "method": "Plane-wave PAW DFT. rev-vdW-DF2 made the structures and vibrations, from starts that learned potentials proposed, and r²SCAN+rVV10, optB88-vdW and RPBE are single points on those structures. optB88-vdW is close kin to rev-vdW-DF2, so their agreement shows little, and RPBE has no dispersion, so it binds large fragments too weakly. A star marks what is adsorbed. Each fragment is alone in its cell on a clean face, where a film that grows is crowded and rough. Energies are electronic, with no zero-point energy unless they say so. The slab is Al48Sc16, with its lowest 32 atoms held, in a cell of 1.16 nm² by 25 Å, with a dipole correction. Its k-mesh is 2×2 shifted for structures and 3×3 shifted for energies, which are extrapolated from a Gaussian smearing of 0.2 eV. Each energy had a search for lower electronic states. rev-vdW-DF2's also tested for a magnet, and the other methods have spin only where it found one. Free molecules and solids were relaxed in rev-vdW-DF2 too, in cells and meshes of their own, and each method has one cutoff for them and the slab. Atoms count as bonded within 1.22 times the sum of their covalent radii plus 0.1 Å, and hollows of different stacking aren't told apart. Wavenumbers are with the slab held still, so by the reduced mass the stretch of a bond to one of its atoms is too low, by up to about half where that atom is much the lighter.", "search": "The learned potential PET-MAD relaxed 40 starts, which were made by docking it at random sites. It then tried 16 changes to the lowest. Another learned potential relaxed 48 more starts. DFT relaxed 3 of the proposed structures.", "known_errors": ["Against 9 binding energies of H, O and small molecules on Ru, Rh and Ir, derived from measurements, the mean absolute error was 0.33 eV (29% of the mean size) in rev-vdW-DF2, 0.49 (43%) in r²SCAN+rVV10, 0.33 (29%) in optB88-vdW and 0.29 (25%) in RPBE. In rev-vdW-DF2, all of them were too strong. RPBE's error is mostly that of NH₃ and two alkanes, which it binds too weakly or not at all. In rev-vdW-DF2, 7 differences between them of over 0.2 eV (0.61 on average) were 25% off, and 100% had the right sign. So rev-vdW-DF2 missed our pass mark (0.2 eV and 25%, with differences under 50% off and 85% right in sign). Trends between faces are barely tested. No measured case had a halogen, a precursor or a large ligand, or was on Mo or a compound.", "In all 26 whole reactions that were checked against tabulated enthalpies (of metal halides, carbonyls and RuO₄), all four methods put the way from the gaseous precursor to the film too far uphill, by a mean 1.6 to 1.9 eV a molecule (47% to 57% of the mean size). Their spread doesn't show this error, and how it's shared among the steps is unknown.", "A random 75 early fragments were searched again, about three times as hard and from another seed. In rev-vdW-DF2 that found a state over 0.1 eV lower (3% of a mean formation energy) in 6 of them, by at most 0.8 eV. The larger ones among them had had about 50 to 65 starts on PET-MAD, where later ones have 112."], "first_starts_that_became_something_else_on_PET-MAD": {"Al* + Cl*": 1}, "adsorption_energy_eV": {"reaction": "AlCl(g) → AlCl*", "rev-vdW-DF2": -2.0, "r²SCAN+rVV10": -2.52, "optB88-vdW": -1.95, "RPBE": -1.8, "range": "0.72 eV, 35% of their mean size (0.57 eV without RPBE)", "signs": "agree"}, "formation_energy_eV": {"reaction": "Al(solid) + HCl(g) → AlCl* + 0.5 H2(g)", "rev-vdW-DF2": -1.61, "r²SCAN+rVV10": -1.75, "optB88-vdW": -1.75, "RPBE": -1.46, "range": "0.29 eV, 18% of their mean size (0.14 eV without RPBE)", "signs": "agree"}, "desorption": {"about": "Whole, by detailed balance with an ideal gas, assuming that every collision sticks with no barrier, on 15 sites a nm². It may react sooner. The adsorbate's atoms vibrate harmonically on a rigid slab, with imaginary modes and those under 50 cm⁻¹ raised to that, which understates the entropy of what is loosely bound.", "°C": [200, 300, 400], "rev-vdW-DF2_zero_point_change_on_adsorbing_eV": 0.04, "free_energy_of_adsorption_at_10_Pa_eV": {"rev-vdW-DF2": [-0.83, -0.6, -0.37], "r²SCAN+rVV10": [-1.35, -1.12, -0.89], "optB88-vdW": [-0.78, -0.55, -0.32], "RPBE": [-0.63, -0.4, -0.17]}, "log10_rate_constant_per_s": {"rev-vdW-DF2": [-4.9, -1.3, 1.2], "r²SCAN+rVV10": [-10.4, -5.9, -2.7], "optB88-vdW": [-4.3, -0.8, 1.6], "RPBE": [-2.7, 0.5, 2.7], "range": [7.7, 6.4, 5.4], "range_without_RPBE": [6.1, 5.1, 4.3]}}, "in_rev-vdW-DF2": {"bonded": "Al to 3 Al", "bonds_to_the_slab_Å": {"Al1–Al(s)": [2.6, 2.61, 2.62]}, "own_bonds_Å": {"Al1–Cl2": 2.13}, "bader_charge_e": -0.18, "bader_charges_e": {"Al1": 0.64, "Cl2": -0.82}, "work_function_eV": {"clean": 4.43, "with_it": 4.93}, "largest_move_of_a_slab_atom_Å": 0.18, "wavenumbers_cm-1": "42 42 153 161 164 514", "poses_and_their_eV_above_it_on_the_structures_mesh": [["Al to 3 Al", 0.0], ["Al to 3 Al", 0.06], ["Al to 3 Al and 1 Sc; Cl to 1 Sc", 0.16]], "structure_Å": "Al1 0.00 0.00 1.74; Cl2 -0.02 0.02 3.87; Al(s) -0.02 -1.82 -0.12; Al(s) -1.59 0.92 -0.12; Al(s) 1.57 0.92 -0.12"}, "run_times": ["a search for a fragment's poses with the learned potential PET-MAD (66 atoms): 175 s on 16 vCPUs (AMD EPYC).", "relaxations with a learned potential, and not DFT (66 atoms): 7 s on one shared H100.", "rev-vdW-DF2 relaxation of a slab, 4 runs (64 to 66 atoms): 17 to 65 s each on 16 vCPUs (AMD EPYC).", "rev-vdW-DF2 single point on a slab, with a search for lower electronic states, 3 runs (64 to 66 atoms): 14 to 199 s each on 16 vCPUs (AMD EPYC).", "r²SCAN+rVV10 single point on a slab, with a search for lower electronic states, 2 runs (64 to 66 atoms): 59 to 100 s each on 16 vCPUs (AMD EPYC).", "optB88-vdW single point on a slab, with a search for lower electronic states, 2 runs (64 to 66 atoms): 23 to 39 s each on 16 vCPUs (AMD EPYC).", "RPBE single point on a slab, with a search for lower electronic states, 2 runs (64 to 66 atoms): 12 to 22 s each on 16 vCPUs (AMD EPYC).", "rev-vdW-DF2 force constants of an adsorbate by finite differences in the DFT code (66 atoms): 112 s on 16 vCPUs (AMD EPYC)."]}